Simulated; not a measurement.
{"material": "CdTe/InSb on InSb(110)", "family": "junctions between semiconductors of different families", "design": {"substrate": "InSb", "face": "110", "first": "CdTe", "second": "InSb"}, "junction": "CdTe/InSb on InSb(110)", "substrate": "InSb", "face": "110", "method": "VASP. Each layer is strained to the substrate's lattice and relaxed in r²SCAN+rVV10. Its band edges are HSE06's, plus the shift that spin–orbit coupling gives the valence edge in r²SCAN. A superlattice of the two, relaxed in r²SCAN, lines them up. An alloy's conduction edge is the centre of its lowest unfolded valley.", "check_against_measurements": {"summary": "Against 14 measured junctions between families, the barrier for holes missed by 0.38 eV on average and by up to 0.75. Ten have germanium or its tin alloy as one side, six of them from one laboratory, and all ten steps came out too large in size. Only two join a III–V to a II–VI, and both came out about 0.2 eV too small. The other two, with silicon and copper chloride, came out 0.6 eV too small, and silicon-rich layers were left out of these rules after that was seen. Ten were measured on (001), where the offset depends on the interface's make-up, and all were calculated on (110). Barriers for electrons missed by 0.34 on average, their changes were no better than predicting none, and the gaps weren't scored.", "properties": {"barrier for holes": {"bar": "missed, with values 0.38 eV off on average against a bar of 0.34, though its error in a change is 0.17 where predicting no change has 0.49", "least_change_taken_as_resolved": "0.65 eV"}}, "failed": {"barrier for electrons": "an error in a change of 0.34 eV, against a bar of 0.17 and 0.33 for predicting no change"}}, "limits": "The atoms are at rest and the interfaces abrupt. Each layer is taken as coherent and uniform, whether or not it could be grown so. This method's gaps are mostly too small, by up to about 0.3 eV in cubic III–V compounds, 0.5 in cubic II–VI ones and 0.9 in ZnO, so it can close a narrow gap that is really open. Real interfaces between families mix and dope each other, which is left out.", "definition": "A barrier is the step in energy that a carrier meets in passing from the first layer into the second, as the mean of the superlattice's two interfaces. For electrons it is the second layer's conduction edge less the first's, and for holes the first layer's valence edge less the second's.", "barriers_eV": {"HSE06": {"electrons": -0.481, "holes": -0.743}, "HSE06 with spin–orbit coupling": {"electrons": -0.481, "holes": -0.709}}, "alignment_as_calculated": "of type I, with both carriers in the second layer, though its smaller barrier is near enough to zero for the method's error to change the type", "first_layer": {"material": "CdTe", "cell": "four atoms", "unstrained_a_by_Vegards_law_A": 6.528, "mean_strain_in_plane_percent": -0.02, "strain_along_growth_axis_percent": 0.01, "mean_tensile_stress_in_plane_GPa": -0.0, "mean_bond_lengths_A": {"Cd–Te": 2.827}, "band_gap_eV": {"HSE06": 1.532, "HSE06 with spin–orbit coupling": 1.267}, "HSE06_valleys_above_conduction_edge_eV": {"Γ": [-0.0], "L": [1.07, 1.07, 1.07, 1.07], "X": [1.78, 1.78, 1.78], "Δ": [1.79, 1.79, 1.79]}, "r2SCAN_splitting_of_top_two_valence_bands_eV": 0.001, "structure_before_relaxing": {"cell_A": [[4.615, 0.0, 0.0], [0.0, 6.527, 0.0], [0.0, 0.0, 4.616]], "symbols": ["Cd", "Te", "Cd", "Te"], "positions_A": [[0.0, 0.0, 1.154], [0.0, 1.632, 3.462], [2.308, 3.264, 3.462], [2.308, 4.895, 1.154]]}, "structure_after_relaxing": {"cell_A": [[4.615, 0.0, 0.0], [0.0, 6.527, 0.0], [0.0, 0.0, 4.616]], "symbols": ["Cd", "Te", "Cd", "Te"], "positions_A": [[0.0, 0.0, 1.154], [0.0, 1.632, 3.462], [2.308, 3.264, 3.462], [2.308, 4.895, 1.154]]}}, "second_layer": {"material": "InSb", "cell": "four atoms", "unstrained_a_by_Vegards_law_A": 6.527, "mean_strain_in_plane_percent": 0.0, "strain_along_growth_axis_percent": 0.0, "mean_tensile_stress_in_plane_GPa": 0.0, "mean_bond_lengths_A": {"In–Sb": 2.826}, "band_gap_eV": {"HSE06": 0.308, "HSE06 with spin–orbit coupling": 0.077}, "HSE06_valleys_above_conduction_edge_eV": {"Γ": [-0.0], "L": [0.74, 0.74, 0.74, 0.74], "Δ": [1.42, 1.42, 1.42], "X": [1.55, 1.55, 1.55]}, "r2SCAN_splitting_of_top_two_valence_bands_eV": 0.0, "structure_before_relaxing": {"cell_A": [[4.615, 0.0, 0.0], [0.0, 6.527, 0.0], [0.0, 0.0, 4.615]], "symbols": ["In", "Sb", "In", "Sb"], "positions_A": [[0.0, 0.0, 1.154], [0.0, 1.632, 3.461], [2.308, 3.264, 3.461], [2.308, 4.895, 1.154]]}, "structure_after_relaxing": {"cell_A": [[4.615, 0.0, 0.0], [0.0, 6.527, 0.0], [0.0, 0.0, 4.615]], "symbols": ["In", "Sb", "In", "Sb"], "positions_A": [[0.0, 0.0, 1.154], [0.0, 1.632, 3.461], [2.308, 3.264, 3.461], [2.308, 4.895, 1.154]]}}, "superlattice_before_relaxing": {"cell_A": [[4.615, 0.0, 0.0], [0.0, 6.527, 0.0], [0.0, 0.0, 36.927]], "symbols": ["Cd", "Te", "Cd", "Te", "Cd", "Te", "Cd", "Te", "Cd", "Te", "Cd", "Te", "Cd", "Te", "Cd", "Te", "In", "Sb", "In", "Sb", "In", "Sb", "In", "Sb", "In", "Sb", "In", "Sb", "In", "Sb", "In", "Sb"], "positions_A": [[0.0, 0.0, 1.154], [0.0, 1.632, 3.462], [2.308, 3.264, 3.462], [2.308, 4.895, 1.154], [0.0, 0.0, 5.771], [0.0, 1.632, 8.079], [2.308, 3.264, 8.079], [2.308, 4.895, 5.771], [0.0, 0.0, 10.387], [0.0, 1.632, 12.695], [2.308, 3.264, 12.695], [2.308, 4.895, 10.387], [0.0, 0.0, 15.003], [0.0, 1.632, 17.312], [2.308, 3.264, 17.312], [2.308, 4.895, 15.003], [0.0, 0.0, 19.62], [0.0, 1.632, 21.927], [2.308, 3.264, 21.927], [2.308, 4.895, 19.62], [0.0, 0.0, 24.235], [0.0, 1.632, 26.542], [2.308, 3.264, 26.542], [2.308, 4.895, 24.235], [0.0, 0.0, 28.85], [0.0, 1.632, 31.158], [2.308, 3.264, 31.158], [2.308, 4.895, 28.85], [0.0, 0.0, 33.465], [0.0, 1.632, 35.773], [2.308, 3.264, 35.773], [2.308, 4.895, 33.465]]}, "superlattice_after_relaxing": {"cell_A": [[4.615, 0.0, 0.0], [0.0, 6.527, 0.0], [0.0, 0.0, 36.927]], "symbols": ["Cd", "Te", "Cd", "Te", "Cd", "Te", "Cd", "Te", "Cd", "Te", "Cd", "Te", "Cd", "Te", "Cd", "Te", "In", "Sb", "In", "Sb", "In", "Sb", "In", "Sb", "In", "Sb", "In", "Sb", "In", "Sb", "In", "Sb"], "positions_A": [[0.0, -0.005, 1.102], [-0.0, 1.555, 3.471], [2.308, 3.186, 3.466], [2.308, 4.839, 1.157], [-0.0, -0.058, 5.782], [-0.0, 1.581, 8.084], [2.308, 3.212, 8.075], [2.308, 4.836, 5.762], [-0.0, -0.051, 10.39], [-0.0, 1.573, 12.704], [2.308, 3.205, 12.684], [2.308, 4.844, 10.381], [-0.0, -0.078, 15.0], [-0.0, 1.576, 17.309], [2.308, 3.258, 17.363], [2.308, 4.819, 14.995], [-0.0, -0.015, 19.7], [-0.0, 1.716, 21.927], [2.308, 3.347, 21.927], [2.308, 4.916, 19.59], [-0.0, 0.067, 24.228], [-0.0, 1.695, 26.538], [2.308, 3.327, 26.547], [2.308, 4.962, 24.242], [0.0, 0.063, 28.846], [0.0, 1.699, 31.15], [2.308, 3.331, 31.165], [2.308, 4.959, 28.855], [0.0, 0.084, 33.466], [0.0, 1.653, 35.802], [2.308, 3.248, 35.692], [2.308, 4.979, 33.466]]}, "run_times": ["r²SCAN+rVV10 relaxation of a strained layer in VASP, 2 runs (4 atoms): 97 to 134 s each on 16 vCPUs (AMD EPYC, Intel Xeon).", "r²SCAN and HSE06 levels of a strained layer in VASP, 2 runs (4 atoms): 180 to 279 s each on 16 vCPUs (AMD EPYC, Intel Xeon).", "r²SCAN levels of a strained layer, without and with spin–orbit coupling, in VASP, 2 runs (4 atoms): 91 to 103 s each on 16 vCPUs (AMD EPYC).", "r²SCAN relaxation of the superlattice in VASP (32 atoms): 1,039 s on 16 vCPUs (Intel Xeon)."]}